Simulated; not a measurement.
{"formula": "TaNb2Se4S2", "space_group": "Cm", "property": "Bader charges", "method": {"name": "r²SCAN+rVV10, with Bader's analysis of the density", "program": "our DFT code", "known_error": "In our tests on over 100 crystals, our DFT code's and VASP's mean charges of an element differed by 0.01 e in the median, and by about 0.3 e at most, in perchlorates, where our DFT code's match a calculation with all the electrons."}, "notes": ["A Bader charge is not an oxidation state: in a salt it's usually smaller, and in an alloy it also counts how the atoms share the space.", "Our own script averages the atoms' charges, and gives any maximum of the density on a bond between two like atoms of a non-metal or metalloid to those atoms.", "Electrons between the atoms, as in an electride, count as an atom's unless the density has a maximum there.", "The values leave out spin–orbit coupling.", "The remaining notes are on the crystal's structure and ground state.", "r²SCAN+rVV10 can give a metal moments that are too large, or that the real one lacks, and can choose the wrong order."], "caution": "The crystal's structure or ground state is in some doubt; see the notes after the results.", "values": {"mean_charges_e": {"Ta": 1.89, "Nb": 1.51, "Se": -0.75, "S": -0.96}, "mean_basin_volumes_Å3": {"Ta": 13.1, "Nb": 13.6, "Se": 26.2, "S": 24.2}}, "structure": {"cell": {"a": 5.909, "b": 3.415, "c": 19.308, "beta": 95.94}, "sites": [["Ta", "2a", 0, 0, 0], ["Nb", "2a", 0.2206, 0, 0.6721], ["Nb", "2a", 0.437, 0, 0.331], ["Se", "2a", 0.0745, 0, 0.2431], ["Se", "2a", 0.1338, 0, 0.4189], ["Se", "2a", 0.5238, 0, 0.5843], ["Se", "2a", 0.5832, 0, 0.76], ["S", "2a", 0.3044, 0, 0.9203], ["S", "2a", 0.3583, 0, 0.0799]], "relaxed_in": "r²SCAN+rVV10", "starting_structure": "a calculated one from the Alexandria database"}, "ground_state": {"method": "r²SCAN+rVV10", "program": "our DFT code", "energy_above_hull_meV_per_atom": 13, "magnetic_order": "antiferromagnetic", "kind_of_order_is_decided_in_this_method": false}, "notes_on_the_results": {"notes": ["The remaining notes are on the crystal's structure and ground state.", "The crystal's structure is within 0.1 Å of space group R3m.", "The crystal's relaxation began in space group P3m1 with 9 atoms in the primitive cell, and didn't keep that symmetry.", "The magnetic order is undecided, since the lowest states are too close to rank with confidence.", "The ground state's bands, in r²SCAN+rVV10, touch or overlap only slightly, and that functional can close a real gap.", "Spin–orbit coupling takes the ground state's density of states at the Fermi level from 0.19 to 0.44 per eV per atom."]}, "run_times": {"this_property": ["Our DFT code, r²SCAN+rVV10 single point with Bader charges (36 atoms, 160 k-points, spin-polarised): 9.6 min on 16 vCPUs (AMD EPYC)."]}}